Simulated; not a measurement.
{"formula": "Rb2Pd3S4", "space_group": "Fddd", "property": "effective masses", "method": {"name": "r²SCAN without spin–orbit coupling or phonons, as the bare bands' conductivity masses, averaged over each edge's carriers at 300 K", "program": "The DFT code and BoltzTraP2 26.3.1", "known_error": "We have no test on bands as narrow as its holes', whose masses depend strongly on the functional, and whose real carriers often hop as small polarons, while in our tests the electrons' masses of 12 semiconductors were 8% off HSE06's."}, "notes": ["A carrier's mass is the harmonic mean over directions.", "The distance to the next band is the least at one k-point, among the states within 0.1 eV of the edge.", "Coordinates of k are in the reciprocal axes of the conventional cell.", "The remaining notes are on the crystal's structure and ground state.", "The gap in r²SCAN is typically 20 to 30% too narrow, by our tests."], "caution": "Some of these results are doubtful; see the notes after them.", "values": {"electron_mass_mₑ": 1.2, "electron_masses_by_direction_mₑ": {"along b": 0.91, "along c": 1.3, "along a": 1.7}, "electron_density_of_states_mass_mₑ": 4.3, "effective_density_of_conduction_states_at_300_K_per_cm3": 2.2e+20, "conduction_bottom_at": "near k = (0.25, 0.6, 0)", "distance_to_the_next_conduction_band_eV": 0.1, "hole_mass_mₑ": 8.1, "hole_masses_by_direction_mₑ": {"along b": 5.8, "along a": 6.4, "along c": 24}, "hole_density_of_states_mass_mₑ": 8.7, "effective_density_of_valence_states_at_300_K_per_cm3": 6.5e+20, "valence_top_at": "Γ", "distance_to_the_next_valence_band_eV": 0.0}, "structure": {"origin_choice": 2, "cell": {"a": 6.156, "b": 10.805, "c": 27.037}, "sites": [["Rb", "16g", 0.125, 0.125, 0.5459], ["Pd", "8a", 0.125, 0.125, 0.125], ["Pd", "16g", 0.125, 0.125, 0.3745], ["S", "32h", 0.1215, 0.2909, 0.0682]], "relaxed_in": "r²SCAN", "starting_structure": "a calculated one from the Materials Project"}, "ground_state": {"method": "r²SCAN", "program": "dft", "energy_above_hull_meV_per_atom": 0, "magnetic_order": "none"}, "notes_on_the_results": {"notes": ["HSE06 puts the valence top near k = (0.6, 0.2, 0), so the holes' masses may differ from these."]}, "run_times": {"this_property": ["r²SCAN single point with band energies, 6 runs (18 atoms, 30 k-points): from 10 s (bands at 32 k-points) to 55 s (bands at 320 k-points) on 16 vCPUs (AMD EPYC), summing to 3.4 min.", "r²SCAN single point with band energies (18 atoms, 30 k-points, bands at 2 k-points): 14 s on 4 vCPUs (AMD EPYC).", "BoltzTraP2, band interpolation and Boltzmann transport (18 atoms, 11 bands, 527 irreducible k-points): 16 s on 4 vCPUs (AMD EPYC).", "Together these used 56 vCPU-minutes."]}}